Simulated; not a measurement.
{"formula": "TlIr2F11", "space_group": "Ibam", "property": "electric field gradients and quadrupole couplings", "method": {"name": "r²SCAN", "program": "dft", "known_error": "These runs use the DFT code's usual PAW data, as the ground state did."}, "notes": ["The gradients are for atoms at rest. Vzz is the tensor's principal value of largest size. A coupling is the size of eQVzz/h, for the isotope's tabulated quadrupole moment Q (Stone, IAEA, INDC(NDS)-0833, 2021). A site's number counts its element's sites in the structure's order.", "Spin–orbit coupling is left out, which can move the gradients at and beside Tl and Ir. In our tests it moved some heavy elements' by next to nothing, and Bi's in Bi₂Se₃ by over half.", "We haven't compared a gradient at Tl with measurement, so the known error doesn't cover it.", "The gradients are those of the magnetic state, whose order, uneven filling of the orbitals or slight distortion can give a site a gradient or an asymmetry that the structure's symmetry forbids. Where it makes a site's atoms differ, the largest is given. An NQR line leaves out the hyperfine field of that order, which would split it.", "The gradient at Ir depends on how its open d shell is filled, which spin–orbit coupling, left out here, can change. In our tests on four salts of Fe with nearly degenerate d orbitals, the splittings were mostly 1.6 to 3 times too large.", "The remaining notes are on the crystal's structure and ground state.", "The ground state's two gaps alone don't show whether spin–orbit coupling has inverted the bands.", "The magnetic orders were compared without spin–orbit coupling, which is strong on Ir, and can change which is lowest.", "r²SCAN can choose the wrong magnetic order, or give one to a crystal that really has none."], "caution": "The crystal's structure or ground state is in some doubt; see the notes after the results.", "values": {"sites": {"Tl": {"Vzz_1e21_V_per_m2": -3.83, "asymmetry": 0.23}, "Ir": {"Vzz_1e21_V_per_m2": 1.73, "asymmetry": 0.43, "Vzz_axis": "towards a neighbouring F", "isotope": "191Ir", "quadrupole_coupling_size_MHz": 34.0, "highest_NQR_line_MHz": 17.5}, "F1": {"Vzz_1e21_V_per_m2": 20.8, "asymmetry": 0.01}, "F2": {"Vzz_1e21_V_per_m2": 23.0, "asymmetry": 0.01}, "F3": {"Vzz_1e21_V_per_m2": 17.0, "asymmetry": 0.17}, "F4": {"Vzz_1e21_V_per_m2": 17.3, "asymmetry": 0.23}}}, "structure": {"cell": {"a": 9.244, "b": 9.692, "c": 11.096}, "sites": [["Tl", "4a", 0, 0, 0.25], ["Ir", "8j", 0.1293, 0.3372, 0], ["F", "4d", 0.5, 0, 0], ["F", "8j", 0.2471, 0.1823, 0], ["F", "16k", 0.0153, 0.2541, 0.1197], ["F", "16k", 0.243, 0.4201, 0.1202]], "relaxed_in": "r²SCAN", "starting_structure": "a calculated one from the Alexandria database"}, "ground_state": {"method": "r²SCAN", "program": "dft", "energy_above_hull_meV_per_atom": 20, "magnetic_order": "ferromagnetic", "kind_of_order_is_decided_in_this_method": false}, "notes_on_the_results": {"notes": ["By Löwdin's projections in the DFT code, Ir's d orbitals hold 6.42 electrons, and dxy + dx²−y² − (dxz + dyz)/2 − dz² is −0.25, with z along the axis of Vzz. These counts move charge from anions to cations, so they compare only between sites with like neighbours, and to about 0.03 electron. A positive imbalance makes Vzz more positive, but uneven p orbitals, which aren't counted, often outweigh it.", "The gradient at Ir is less sure than the known error says.", "The remaining notes are on the crystal's structure and ground state.", "The magnetic order is undecided, since the lowest states are too close to rank with confidence.", "Without a U, the gap in r²SCAN of a compound with moments on an open d shell can be several times too narrow."]}, "run_times": {"this_property": ["r²SCAN single point with electric field gradients (28 atoms, 6×6×6 k-mesh, spin-polarised): 60 s on 16 vCPUs (Intel Xeon).", "r²SCAN single point with electric field gradients on a coarser k-mesh as a check (28 atoms, 108 k-points, spin-polarised): 3.1 min on 4 vCPUs (Intel Xeon).", "r²SCAN single point (28 atoms, 6×6×6 k-mesh, spin-polarised): 90 s on 16 vCPUs (Intel Xeon).", "Together these used 53 vCPU-minutes."]}}